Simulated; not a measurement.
{"formula": "RbMnPuCl6", "space_group": "P-31c", "property": "magnetic ground state among collinear orders", "method": {"name": "r²SCAN+U+rVV10 (U = 1.7 eV on Mn)", "program": "dft", "known_error": "On oxides and halides with a U in our tests, it told rightly whether a magnet has a net moment or is an antiferromagnet in 158 of 184, missed measured ordered moments by 0.3 μB on average, and gave an order to 10 of 11 that really have none."}, "notes": ["The moments are spins alone, and a site's is that within a sphere whose radius is about 0.4 of its atom's shortest bond.", "The values with spin–orbit coupling rest on a further run, with no atom moved and the spins started along c. All the others leave it out. A small change in an actinide's spin doesn't show that the coupling matters little.", "A partly filled 5f shell has several states in r²SCAN, and a calculation can end in one that is up to 0.1 eV per atom above the lowest, with another gap and another ranking of the magnetic orders.", "The moments on plutonium are the spins alone, without the orbital moment, which opposes the spin and is usually as large or larger. The real moments on plutonium, and their order, may be quite different, or they may vanish. With five 5f electrons plutonium's real moment is about 1 μB at most, and with six it is zero, so a larger spin here doesn't mean a larger real moment.", "r²SCAN puts the filled 5f levels of plutonium too high and the empty ones too low, so the real gap may be much wider than r²SCAN's, as it was by 1.5 to 2 eV in our tests of three dioxides.", "With spin–orbit coupling a gap in r²SCAN+U+rVV10 is usually too narrow, so it needn't be nearer the real one than the gap without."], "caution": "Some of these results are doubtful; see the notes after them.", "values": {"magnetic_order": "ferrimagnetic", "kind_of_order_is_decided_in_this_method": true, "net_moment_μB_per_formula_unit": 0.0, "site_moments_μB": {"Mn": 4.5, "Pu": -4.7, "Cl": 0.04}, "with_spin_orbit": {"sizes_of_spin_moments_μB": {"Mn": 4.5, "Pu": 4.54}, "net_spin_moment_μB_per_formula_unit": 0.14}, "without_it_on_the_same_k_points": {"sizes_of_spin_moments_μB": {"Mn": 4.5, "Pu": 4.7}, "net_spin_moment_μB_per_formula_unit": 0.0}, "list_of_orders_from_another_structure_or_filling": [{"order": "spins opposed in 2/3 of the Mn–Pu pairs at 4.00 Å and all at 6.82 Å", "energy_meV_per_magnetic_atom": -142}, {"order": "spins opposed in 2/3 of the Mn–Pu pairs at 4.00 Å and none at 6.82 Å", "energy_meV_per_magnetic_atom": -142}, {"order": "spins opposed in 2/3 of the Mn–Pu pairs at 4.00 Å and half at 6.82 Å", "energy_meV_per_magnetic_atom": -142}, {"order": "spins opposed in 1/3 of the Mn–Pu pairs at 4.00 Å and all at 6.82 Å", "energy_meV_per_magnetic_atom": -140}, {"order": "spins opposed in all of the Mn–Pu pairs at 4.00 Å and none at 6.82 Å", "energy_meV_per_magnetic_atom": -6.3}, {"order": "the ground state's order (spins opposed in all of the Mn–Pu pairs at 4.00 Å and all at 6.82 Å)", "energy_meV_per_magnetic_atom": -6.3}, {"order": "parallel spins", "energy_meV_per_magnetic_atom": 0}]}, "structure": {"cell": {"a": 6.883, "c": 13.811}, "sites": [["Rb", "2b", 0, 0, 0], ["Mn", "2c", "1/3", "2/3", 0.25], ["Pu", "2d", "2/3", "1/3", 0.25], ["Cl", "12i", 0.0196, 0.382, 0.1421]], "relaxed_in": "r²SCAN+U+rVV10 (U = 1.7 eV on Mn)", "starting_structure": "a calculated one from the Alexandria database"}, "ground_state": {"method": "r²SCAN+U+rVV10", "program": "dft", "energy_above_hull_meV_per_atom": 53}, "notes_on_the_results": {"notes": ["By their coarse meshes of k-points, the list's energies can be several meV off.", "Spins are opposed in all of the Mn–Pu pairs at 3.97 Å.", "This is the lowest state found from 17 collinear starts. The list's distances and energies, per Mn or Pu atom, are from rougher runs with fewer k-points, on the structure to which parallel spins first relaxed. With the two compared states relaxed and with the full k-points, this state lies 7.0 meV per Mn or Pu atom below parallel spins. The order that is lowest in the list ends 1.9 meV per Mn or Pu atom above this one. The list leaves out further states, from −140 up. In the list, the states at −6.3 and 0 are metals.", "The starting structure's symmetry leaves electrons in a partly filled degenerate level, which this order's lower symmetry splits. Parallel spins weren't found with the same distortion, so the small difference between the two may hold more than a coupling of the spins.", "A distortion to a lower symmetry strains the crystal by up to 0.3% and shifts atoms by up to 0.07 Å, which is averaged out in the structure that is given.", "The list is from before parallel spins gained 140 meV per Mn or Pu atom, so its differences hold much of that gain, and aren't couplings of the spins.", "The ground state's band edges weren't searched for again with spin–orbit coupling, so its gap with that may be too wide."]}}